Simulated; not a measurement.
{"formula": "C3H4BN2Cl3", "space_group": "P-1", "property": "point defect", "of": {"defect": "C vacancy", "site": ["C", "2i", 0.3006, 0.74, 0.7969]}, "method": {"name": "HSE06 supercell at one k-point, with the atoms held where r²SCAN+rVV10 left them after a search in PBEsol, and corrected for its size", "program": "VASP 6.6.1, with our DFT code for the band gap and the permittivities, and pydefect 0.10.1 for the correction"}, "notes": ["Only the nearest neighbours are listed, so longer bonds may be left out.", "The remaining notes are on the crystal's structure and ground state.", "In a crystal of molecules, the gap in r²SCAN+rVV10 was typically 35 to 45% narrower than by G₀W₀ in our tests."], "caution": "Some of these results are doubtful; see the notes after them.", "structure": {"cell": {"a": 5.986, "b": 7.166, "c": 8.467, "alpha": 84.48, "beta": 80.77, "gamma": 71.25}, "sites": [["C", "2i", 0.0252, 0.1388, 0.3188], ["C", "2i", 0.0538, 0.6624, 0.6693], ["C", "2i", 0.3006, 0.74, 0.7969], ["H", "2i", 0.0198, 0.4324, 0.382], ["H", "2i", 0.1263, 0.0414, 0.7898], ["H", "2i", 0.1768, 0.0269, 0.3588], ["H", "2i", 0.4476, 0.7313, 0.8589], ["B", "2i", 0.402, 0.3688, 0.7608], ["N", "2i", 0.1318, 0.9051, 0.7619], ["N", "2i", 0.2573, 0.5884, 0.7419], ["Cl", "2i", 0.2551, 0.251, 0.9363], ["Cl", "2i", 0.2942, 0.6513, 0.2042], ["Cl", "2i", 0.4097, 0.2437, 0.5769]], "relaxed_in": "r²SCAN+rVV10", "starting_structure": "a measured one from the Crystallography Open Database"}, "values": {"host_band_gap_eV": 5.69, "stable_charges": [0, -1, -2], "transition_levels": [{"charges": "0/-1", "above_valence_band_eV": 3.65, "below_conduction_band_eV": 2.04}, {"charges": "-1/-2", "above_valence_band_eV": 5.47, "below_conduction_band_eV": 0.22}]}, "ground_state": {"method": "r²SCAN+rVV10", "program": "our DFT code", "energy_above_hull_meV_per_atom": 143, "magnetic_order": "none"}, "notes_on_the_results": {"notes": ["Charges from +2 to −2 were calculated, in a supercell of 78 atoms whose images lie 10.6 Å apart. There, at one mean-value k-point, away from Γ, VASP relaxed ten defect structures with PBEsol, and then, with r²SCAN+rVV10, the best at each charge that the defect held. A relaxation stops, often at its first step in the second functional, once it is predicted to gain under 4 meV more in the first or 8 meV in the second, and that gain is counted. One that runs out of steps may have up to 50 meV left. The size correction (after Kumagai and Oba) uses a static permittivity of 3.2 to 4.1 by axis. Of three sites it is on the one that is lowest at a charge of 0, by 0.38 and 0.42 eV in PBEsol. Its other charges were started only there, and on another site its levels may differ.", "VASP then ran HSE06 on three of the defect's structures and on the perfect cell, with the atoms held. Those are the states that were stable in r²SCAN or might become so, and the hybrid hasn't tested any other charge. The valence-band top is the perfect cell's highest level, moved by r²SCAN's step from its k-point to the true top, and the gap of 5.7 eV is HSE06's by our DFT code.", "As the Fermi level rises through the gap, the defect's charge goes from 0 to −1, then −2. (0/−1) lies 3.65 eV above the valence-band top and 2.04 eV below the conduction-band bottom. (−1/−2) lies 5.47 eV above the valence-band top and 0.22 eV below the conduction-band bottom. No positive state was found to be stable in the gap.", "Counting from the valence-band top, the study from r²SCAN+rVV10's energies, in the same gap, has (0/−1) at 3.51 eV; (−1/−2) at 5.37 eV.", "At a charge of 0, one H atom nearby moves 1.5 Å, into the empty site, and then has 1 N at 1.03 Å, while one other H atom moves 0.7 Å away from the site. At a charge of −1, with one unpaired electron and 91% of the atoms' spin on two N and one C, one H atom nearby moves 1.5 Å, into the empty site, and then has 1 N at 1.02 Å. At a charge of −2, one H atom nearby moves 1.6 Å, into the empty site, and then has 1 N at 1.02 Å.", "At a charge of 0, HSE06 leaves a force of 0.8 eV/Å, net of any in the perfect cell, on an atom, so that state might gain up to some tenths of an eV by relaxing.", "That near the conduction-band bottom, and at so high a charge, (−1/−2) may not lie in the gap at all, given the error of the correction for the cell's size.", "In the study in r²SCAN, the last electron at a charge of −2 is bound hardly more deeply, if at all, than one that traps itself in the perfect crystal, which gains 0.63 eV with its self-interaction avoided. So it may belong or pass to the host, and that charge may not be stable. HSE06 often makes so wide a gap too narrow, by a few tenths of an eV or, in the widest, by over 2 eV, so levels may lie further from one edge or both than is given, and one just inside the true gap may be missed."], "on_the_method": {"known_error": "This sort of defect wasn't checked systematically, but donors' levels deeper than 0.1 eV were 0.3 eV from measured ones on average, and anion vacancies' 0.5 eV."}}, "run_times": {"this_property": ["Our DFT code, r²SCAN single point (26 atoms, 32 k-points): 13 s on 4 vCPUs (AMD EPYC).", "Our DFT code, r²SCAN single point (26 atoms, 140 k-points): 17 s on 16 vCPUs (AMD EPYC).", "Our DFT code, r²SCAN single point with band energies, 4 runs (26 atoms): from 7 s (32 k-points, bands at 31 k-points) to 13 s (32 k-points, bands at 131 k-points) on 16 vCPUs, summing to 38 s.", "Our DFT code, HSE06 single point with band energies (26 atoms, 18 k-points, bands at 2 k-points): 1.8 min on 16 vCPUs (Intel Xeon).", "Our DFT code, r²SCAN DFPT Γ-point phonons, permittivity and Born charges with their ground state (26 atoms, 32 k-points, further k-points of its own for the field's response): 63 s on 16 vCPUs (Intel Xeon).", "pydefect, finite-size charge corrections, 11 runs: 2 to 4 s each on 4 vCPUs, summing to 24 s.", "Its runs, timed or not, include those on the perfect crystal, and the semilocal search for the defect's structures."]}}